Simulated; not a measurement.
{"formula": "YBi2FeO6", "space_group": "R3", "property": "orbital make-up of the electronic states", "method": {"name": "r²SCAN+U (U = 2.5 eV on Fe), with Löwdin's projections of the states", "program": "our DFT code", "known_error": "In our tests on eleven compounds of Cr to Ni, VASP's U, which acts on other orbitals than our DFT code's, gave the d states 1 to 9 points more of the valence edge, in one made the lowest empty state another band's, and moved the d states' centre up by up to 0.4 eV and the anion's p down by up to 0.6 in the five where those were compared, while another choice of orbitals often changes a share by 10 to 60% of itself."}, "notes": ["Our DFT code projects the states on free atoms' orbitals, made orthogonal by Löwdin's method, and our own script averages over energy, so counts and shares are approximate.", "A shell's centre is the mean energy of the middle 80% of its filled states, over all its element's atoms, and its marks are the means around their 10% and 90% points. Its count includes its share of the bonds, so a formally empty shell has one too.", "What a shell has below the lowest energy that is counted, as in the 2s bands of N, O and F, is left out, so its count can be short.", "Energies are from the valence-band top, and states are counted down to −12 eV, or −17 for Bi 6s. A shell may have gaps between its marks, so its centre is a mean and needn't be a level. Weight in a distant band can pull a mark far out, and the centre too.", "The U lowers the filled states of the shell that it acts on and raises the empty ones, so these figures depend on its size.", "The shares of the highest filled and the lowest empty state are means over any states that are degenerate with them. Those within 0.3 eV can differ, since a flatter band nearby can outweigh that state.", "The rest of the states lies in shells that aren't named, such as most elements' outer s, or in no orbital, as between the atoms. Most metals' empty p shells aren't projected on, so their neighbours' counts and shares take in part of that weight.", "The d shell of Y is wide enough to take in part of the neighbours' states, so its weight in the filled states can be too high.", "These states are calculated without spin–orbit coupling, which would split Bi 6p.", "The remaining notes are on the crystal's structure and ground state.", "In our tests on oxides, the gap in r²SCAN with a U missed measured ones by 0.5 eV on average, and was about as often too wide as too narrow.", "r²SCAN+U can choose the wrong magnetic order, or give one to a crystal that really has none."], "values": {"filled_shells": {"Y 4d": {"electrons_per_atom": 1.2, "centre_eV": -3.07, "lower_mark_eV": -6.8, "upper_mark_eV": -0.9}, "Bi 6s": {"electrons_per_atom": 1.7, "centre_eV": -8.26, "lower_mark_eV": -9.7, "upper_mark_eV": -0.8}, "Bi 6p": {"electrons_per_atom": 1.4, "centre_eV": -3.41, "lower_mark_eV": -4.7, "upper_mark_eV": -1.5}, "Fe 3d": {"electrons_per_atom": 5.6, "centre_eV": -5.65, "lower_mark_eV": -6.4, "upper_mark_eV": -1.8}, "O 2p": {"electrons_per_atom": 5.0, "centre_eV": -2.31, "lower_mark_eV": -4.6, "upper_mark_eV": -0.6}}, "shares_within_0.3_eV_of_the_valence_band_top_percent": {"O 2p": 80, "Bi 6s": 11, "Fe 3d": 3, "Bi 6p": 2, "Y 4d": 1, "the rest": 2}, "shares_within_0.3_eV_of_the_conduction_band_bottom_percent": {"Fe 3d": 87, "O 2p": 7, "Bi 6p": 3, "Y 4d": 1, "the rest": 1}, "shares_of_the_highest_filled_state_percent": {"O 2p": 83, "Bi 6s": 8, "Fe 3d": 5, "Bi 6p": 1, "Y 4d": 1, "the rest": 2}, "shares_of_the_lowest_empty_state_percent": {"Fe 3d": 87, "Bi 6p": 6, "O 2p": 5, "Y 4d": 1, "the rest": 1}}, "structure": {"cell": {"a": 5.824, "c": 14.546}, "sites": [["Y", "3a", 0, 0, 0], ["Bi", "3a", 0, 0, 0.218], ["Bi", "3a", 0, 0, 0.716], ["Fe", "3a", 0, 0, 0.5039], ["O", "9b", 0.0119, 0.4272, 0.7778], ["O", "9b", 0.05, 0.763, 0.6053]], "relaxed_in": "r²SCAN+U (U = 2.5 eV on Fe)", "starting_structure": "a calculated one from the Alexandria database"}, "ground_state": {"method": "r²SCAN+U", "program": "our DFT code", "energy_above_hull_meV_per_atom": 87, "magnetic_order": "antiferromagnetic"}, "run_times": {"this_property": ["Our DFT code, r²SCAN+U single point with density of states (20 atoms, 75 k-points, 792-point k-mesh for the density of states, spin-polarised): 10 min on 16 vCPUs (AMD EPYC)."]}}